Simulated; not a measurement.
{"formula": "TaNb14Ga", "space_group": "P4/mmm", "property": "Bader charges", "method": {"name": "r²SCAN, with Bader's analysis of the density", "program": "our DFT code", "known_error": "In our tests on over 100 crystals, our DFT code's and VASP's mean charges of an element differed by 0.01 e in the median, and by about 0.3 e at most, in perchlorates, where our DFT code's match a calculation with all the electrons."}, "notes": ["Sites are numbered by element in the order of the structure's list, and are given only where an element's atoms differ by 0.05 e or more.", "A Bader charge is not an oxidation state: in a salt it's usually smaller, and in an alloy it also counts how the atoms share the space.", "Our own script averages the atoms' charges, and gives any maximum of the density on a bond between two like atoms of a non-metal or metalloid to those atoms.", "Electrons between the atoms, as in an electride, count as an atom's unless the density has a maximum there.", "The values leave out spin–orbit coupling."], "structure": {"cell": {"a": 6.589, "c": 6.59}, "sites": [["Ta", "1a", 0, 0, 0], ["Nb", "1b", 0, 0, 0.5], ["Nb", "1d", 0.5, 0.5, 0.5], ["Nb", "2e", 0, 0.5, 0.5], ["Nb", "2f", 0, 0.5, 0], ["Nb", "8r", 0.2482, 0.2482, 0.2525], ["Ga", "1c", 0.5, 0.5, 0]], "relaxed_in": "r²SCAN", "starting_structure": "a calculated one from the Alexandria database"}, "values": {"mean_charges_e": {"Ta": -0.12, "Nb": 0.07, "Ga": -0.88}, "charges_of_unlike_sites_e": {"Nb1": -0.07, "Nb2": 0.0, "Nb3": 0.07, "Nb4": 0.06, "Nb5": 0.1}, "mean_basin_volumes_Å3": {"Ta": 18.8, "Nb": 17.7, "Ga": 19.0}}, "ground_state": {"method": "r²SCAN", "program": "our DFT code", "energy_above_hull_meV_per_atom": 31, "magnetic_order": "none"}, "run_times": {"this_property": ["Our DFT code, r²SCAN single point with Bader charges (16 atoms, 686 k-points): 19 s on 16 vCPUs (AMD EPYC)."]}}